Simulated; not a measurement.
{"formula": "CrMo2S4", "space_group": "C2/c", "property": "orbital make-up of the electronic states", "method": {"name": "r²SCAN, with Löwdin's projections of the states", "program": "our DFT code", "known_error": "In our tests on 61 crystals, our DFT code and VASP agreed within 0.05 eV on a centre and 1 point on a share nine times in ten, but another choice of orbitals often changes a share by 10 to 60% of itself, and typically moves a centre by 0.1 eV, or by 0.3 for an early metal's d and 0.7 for a metal's p."}, "notes": ["Our DFT code projects the states on free atoms' orbitals, made orthogonal by Löwdin's method, and our own script averages over energy, so counts and shares are approximate.", "A shell's centre is the mean energy of the middle 80% of its filled states, over all its element's atoms, and its marks are the means around their 10% and 90% points. Its count includes its share of the bonds, so a formally empty shell has one too.", "Energies are from the Fermi level, and states are counted down to −17 eV. A shell may have gaps between its marks, so its centre is a mean and needn't be a level. Weight in a distant band can pull a mark far out, and the centre too.", "Densities of states are of both spins, and are converged to about 5%, except beside narrow peaks and in dips. Those at the Fermi level are averaged over about 0.1 eV, so beside a steep edge they take in its tail.", "The rest of the states lies in shells that aren't named, such as most elements' outer s, or in no orbital, as between the atoms. Most metals' empty p shells aren't projected on, so their neighbours' counts and shares take in part of that weight.", "The remaining notes are on the crystal's structure and ground state.", "A measured crystal that otherwise matches it is reported with a distortion to a lower symmetry, which the calculated one lacks.", "Without a U, r²SCAN can turn an insulating sulfide or selenide with moments into a metal, as r²SCAN did GaV₄S₈ in our tests, though most such metals had no gap in HSE06 either.", "r²SCAN can give a metal moments that are too large, or that the real one lacks, and can choose the wrong order."], "structure": {"cell": {"a": 11.926, "b": 6.577, "c": 13.009, "beta": 113.9}, "sites": [["Cr", "8f", 0.2405, 0.1236, 0.2482], ["Mo", "8f", 0.0891, 0.1501, 0.992], ["Mo", "8f", 0.0977, 0.4006, 0.4936], ["S", "8f", 0.0151, 0.1285, 0.1339], ["S", "8f", 0.0356, 0.3803, 0.646], ["S", "8f", 0.2378, 0.1321, 0.8878], ["S", "8f", 0.2491, 0.3793, 0.3951]], "relaxed_in": "r²SCAN", "starting_structure": "a calculated one from the Open Quantum Materials Database"}, "values": {"filled_shells": {"Cr 3d": {"electrons_per_atom": 4.8, "centre_eV": -2.64, "lower_mark_eV": -6.0, "upper_mark_eV": -0.8}, "Mo 4d": {"electrons_per_atom": 5.2, "centre_eV": -3.52, "lower_mark_eV": null, "upper_mark_eV": -0.8}, "S 3p": {"electrons_per_atom": 4.5, "centre_eV": -4.83, "lower_mark_eV": -6.9, "upper_mark_eV": -2.5}}, "states_at_the_fermi_level_per_eV_per_atom": 0.19, "mean_states_per_eV_per_atom_in_ranges_from_the_fermi_level": {"−1.5 to 0 eV": 0.4, "−0.3 to 0 eV": 0.22, "0 to 0.3 eV": 0.17, "0 to 1.5 eV": 0.58}, "shares_at_the_fermi_level_percent": {"Cr 3d": 40, "Mo 4d": 32, "S 3p": 20, "the rest": 7}, "states_at_the_fermi_level_per_eV_per_atom_of_its_element": {"Cr 3d": 0.52, "Mo 4d": 0.21, "S 3p": 0.066}}, "ground_state": {"method": "r²SCAN", "program": "our DFT code", "energy_above_hull_meV_per_atom": 16, "magnetic_order": "ferromagnetic"}, "notes_on_the_results": {"notes": ["Part of Mo 4d lies far down, among the s bands, which pull its lower mark down to −8.5 eV, so that isn't given as a value.", "Within 1.5 eV of the Fermi level the density of states, per eV and atom and averaged over about 0.1 eV, is highest (1.17) at +1.45 eV. Within 1.5 eV of the Fermi level it is lowest (0.17) at +0.10 eV."]}, "run_times": {"this_property": ["Our DFT code, r²SCAN single point with density of states (28 atoms, 7×7×7 k-mesh, 12×12×12 k-mesh for the density of states, spin-polarised): 8.2 min on 16 vCPUs (AMD EPYC)."]}}